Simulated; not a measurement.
{"formula": "Ba3In2NpO9", "space_group": "P-3m1", "property": "electric field gradients and quadrupole couplings", "method": {"name": "r²SCAN+U (U = 1 eV on Np)", "program": "dft", "known_error": "In our tests on 74 crystals, none a known magnet or with a U, 83 quadrupole couplings lay typically 10% from the measured ones, but small ones can be far off, and in four salts with nearly degenerate d orbitals Fe's Mössbauer splittings were mostly 1.6 to 3 times too large."}, "notes": ["The gradients are for atoms at rest. Vzz is the tensor's principal value of largest size. A coupling is the size of eQVzz/h, for the isotope's tabulated quadrupole moment Q (Stone, IAEA, INDC(NDS)-0833, 2021). A site's number counts its element's sites in the structure's order.", "Spin–orbit coupling is left out, which can move the gradients at and beside In and Np. In our tests it moved some heavy elements' by next to nothing, and Bi's in Bi₂Se₃ by over half.", "The gradients are those of the magnetic state, whose order, uneven filling of the orbitals or slight distortion can give a site a gradient or an asymmetry that the structure's symmetry forbids. Where it makes a site's atoms differ, the largest is given. An NQR line leaves out the hyperfine field of that order, which would split it.", "The remaining notes are on the crystal's structure and ground state.", "The ground state's moments on neptunium are the spins alone, without the orbital moments that spin–orbit coupling brings. The real moments on neptunium, and their order, may be quite different, or they may vanish.", "With spin–orbit coupling a gap in r²SCAN+U is usually too narrow, so it needn't be nearer the real one than the gap without.", "r²SCAN+U can choose the wrong magnetic order, or give one to a crystal that really has none."], "caution": "The crystal's structure or ground state is in some doubt; see the notes after the results.", "values": {"sites": {"Ba1": {"Vzz_1e21_V_per_m2": 4.97, "asymmetry": 0.0, "isotope": "137Ba", "quadrupole_coupling_size_MHz": 28.4, "highest_NQR_line_MHz": 14.2}, "Ba2": {"Vzz_1e21_V_per_m2": -2.39, "asymmetry": 0.0, "isotope": "137Ba", "quadrupole_coupling_size_MHz": 13.6, "highest_NQR_line_MHz": 6.81}, "In": {"Vzz_1e21_V_per_m2": 1.5, "asymmetry": 0.01, "Vzz_axis": "along c", "isotope": "115In", "quadrupole_coupling_size_MHz": 28.1, "highest_NQR_line_MHz": 4.68}, "Np": {"Vzz_1e21_V_per_m2": null}, "O1": {"Vzz_1e21_V_per_m2": 7.29, "asymmetry": 0.02, "isotope": "17O", "quadrupole_coupling_size_MHz": 4.51, "highest_NQR_line_MHz": 1.35}, "O2": {"Vzz_1e21_V_per_m2": 4.5, "asymmetry": 0.01, "isotope": "17O", "quadrupole_coupling_size_MHz": 2.79, "highest_NQR_line_MHz": 0.837}}}, "structure": {"cell": {"a": 6.002, "c": 7.383}, "sites": [["Ba", "1a", 0, 0, 0], ["Ba", "2d", "1/3", "2/3", 0.3053], ["In", "2d", "1/3", "2/3", 0.8389], ["Np", "1b", 0, 0, 0.5], ["O", "3e", 0.5, 0, 0], ["O", "6i", 0.1621, 0.8379, 0.6611]], "relaxed_in": "r²SCAN+U (U = 1 eV on Np)", "starting_structure": "a calculated one from the Alexandria database"}, "ground_state": {"method": "r²SCAN+U", "program": "dft", "energy_above_hull_meV_per_atom": 0, "magnetic_order": "antiferromagnetic"}, "notes_on_the_results": {"notes": ["In 10²¹ V/m², Vzz comes out as +1.78 (asymmetry 0.04) at Np. That isn't given as a value, since the f shell may be partly filled, and this calculation can't be relied on for which of its orbitals are filled.", "By Löwdin's projections, In's p orbital along the axis of Vzz holds 0.42 electrons, and the two across it 0.42 each on average. These counts move charge from anions to cations, so they compare only between sites with like neighbours, and to about 0.03 electron. In our tests an imbalance of under 0.2 electron followed the gradient poorly.", "The remaining notes are on the crystal's structure and ground state.", "The electrons with a U may settle in several states, and this is the lowest that a search found in this cell."]}, "run_times": {"this_property": ["r²SCAN+U single point with electric field gradients (30 atoms, 72 k-points, spin-polarised): 31 s on 16 vCPUs (AMD EPYC).", "r²SCAN+U single point (30 atoms, 72 k-points, spin-polarised): 36 s on 16 vCPUs (AMD EPYC).", "Together these used 18 vCPU-minutes."]}}